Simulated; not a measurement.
{"formula": "PbO2", "space_group": "P4_2/mnm", "property": "lattice thermal conductivity", "of": {"temperature_K": 300}, "method": {"name": "the phonons' Boltzmann equation with three-phonon, four-phonon and isotope scattering but none by electrons, and wave-like tunnelling between branches, on forces from r²SCAN", "program": "The DFT code, phono3py 4.13 and FourPhonon 1.3, with our own scripts for the force constants", "known_error": "In our test of r²SCAN near 300 K on 44 crystals that are bonded in three dimensions, it lay typically 13% above single crystals' measured values and 50% above polycrystals', and one in ten was off by a factor of 2. None of those was a metal or a magnet, or held hydrogen."}, "notes": ["The conductivity is a mean over directions, for the perfect lattice as it is at 0 K, whether or not that survives to this temperature.", "The force constants were fitted to the forces in 108 randomly displaced supercells, without the long-range forces of Born charges, which need a gap.", "In r²SCAN the crystal has no gap, or one of under 0.1 eV. Heat that electrons carry, which is most of a good metal's, is left out, and so is their scattering of phonons. In our test, InAs, InSb and black phosphorus, whose calculated gaps are under 0.1 eV, came within 13% of their measured conductivities. Cu, TiC and θ-TaN came within 15% of the lattice's part in published calculations that have that scattering, but W was 4 times as high. Al was about 2 to 3.5 times as high as published even without it. TiN, HfN, TaC and NbC, which were checked for their high values, were 4 to 9 times as high as published lattice parts.", "The strongest bonds set the cubic forces' share, which says little of a loosely held atom.", "The carriers' medians are weighted by the heat that each mode carries, and that of the free path needn't be the product of the other two. These medians follow whichever modes still carry the heat, so more scattering can raise them.", "Branches are counted from the lowest at each wavevector.", "The phonons' mesh has 2,057 wavevectors, and a listed mode's share of the heat is that of all its equivalent wavevectors together. The modes nearest Γ also stand for the longer waves that the mesh misses, so their shares, and those of the lowest frequencies, depend on the mesh.", "Tunnelling between branches is in the conductivity, and is left out of the shares of the heat and of the medians.", "The grains' walls are taken to scatter every phonon. The values by axis within one grain include tunnelling.", "The heat capacity and the diffusivity too are the vibrations' alone.", "The supercells' electrons are smeared by 0.2 eV, which weakens any anomaly that comes from the Fermi surface.", "Wavevectors q are in the reciprocal axes of the conventional cell.", "The vibrations are calculated without spin–orbit coupling, which can shift them with such heavy atoms."], "caution": "The crystal's structure or ground state is in some doubt; see the notes after the results.", "values": {"conductivity_W_per_m_K": 13, "conductivity_by_axis_W_per_m_K": {"a": 12, "b": 12, "c": 15}, "isotopically_pure_conductivity_W_per_m_K": 13, "conductivity_in_100_nm_grains_W_per_m_K": 9.1, "conductivity_by_axis_within_one_100_nm_grain_W_per_m_K": {"a": 8.3, "b": 8.3, "c": 10}, "frequency_below_which_heat_is_carried_in_100_nm_grains_cm-1": {"50%": 83, "90%": 207}, "percent_of_heat_by_the_lowest_three_branches_in_100_nm_grains": 58, "lattice_thermal_diffusivity_mm2_per_s": 5.5, "isochoric_heat_capacity_MJ_per_m3_K": 2.4, "heat_carriers": {"median_free_path_nm": 31, "median_speed_km_per_s": 2.6, "median_lifetime_ps": 11, "percent_of_heat_capacity_that_carries_half_the_heat": 3.7}, "frequency_below_which_heat_is_carried_cm-1": {"50%": 68, "90%": 178}, "percent_of_heat_by_frequency_cm-1": {"0 to 50": 34, "50 to 100": 36, "100 to 150": 15, "150 to 200": 8, "200 to 250": 2, "250 to 300": 0, "300 to 350": 0, "350 to 400": 1, "over 400": 4}, "percent_of_heat_by_branch": {"1": 27, "2": 26, "3": 15, "4": 10, "5": 6, "6": 3, "7 to 18": 13}, "modes_that_carry_the_most_heat": [{"branch": 1, "at": "q = (1/11, 0, 0)", "equivalent_wavevectors": 4, "frequency_cm-1": 14, "speed_km_per_s": 2.3, "lifetime_ps": 320, "percent_of_heat": 2.4}, {"branch": 3, "at": "q = (0, 0, 1/17)", "equivalent_wavevectors": 2, "frequency_cm-1": 32, "speed_km_per_s": 5.5, "lifetime_ps": 110, "percent_of_heat": 2.1}, {"branch": 3, "at": "q = (1/11, 0, 1/17)", "equivalent_wavevectors": 8, "frequency_cm-1": 41, "speed_km_per_s": 5.0, "lifetime_ps": 34, "percent_of_heat": 2.0}, {"branch": 2, "at": "q = (1/11, 0, 1/17)", "equivalent_wavevectors": 8, "frequency_cm-1": 26, "speed_km_per_s": 3.4, "lifetime_ps": 52, "percent_of_heat": 1.3}, {"branch": 1, "at": "q = (1/11, 0, 1/17)", "equivalent_wavevectors": 8, "frequency_cm-1": 16, "speed_km_per_s": 1.9, "lifetime_ps": 140, "percent_of_heat": 1.3}, {"branch": 2, "at": "q = (2/11, 1/11, 1/17)", "equivalent_wavevectors": 16, "frequency_cm-1": 41, "speed_km_per_s": 3.3, "lifetime_ps": 33, "percent_of_heat": 1.2}, {"branch": 3, "at": "q = (1/11, 0, 0)", "equivalent_wavevectors": 4, "frequency_cm-1": 24, "speed_km_per_s": 4.0, "lifetime_ps": 54, "percent_of_heat": 1.2}, {"branch": 2, "at": "q = (1/11, 0, 0)", "equivalent_wavevectors": 4, "frequency_cm-1": 23, "speed_km_per_s": 3.8, "lifetime_ps": 60, "percent_of_heat": 1.2}], "heat_capacity_weighted_anharmonic_linewidth_percent_of_frequency": 1.9, "cubic_forces_at_classical_thermal_displacements_percent_of_harmonic": 17, "four_phonon_percent_of_heat_carrying_phonons_scattering": 12, "tunnelling_percent_of_conductivity": 2}, "structure": {"cell": {"a": 4.987, "c": 3.403}, "sites": [["Pb", "2a", 0, 0, 0], ["O", "4f", 0.3073, 0.3073, 0]], "relaxed_in": "r²SCAN", "starting_structure": "a calculated one from the Open Quantum Materials Database"}, "ground_state": {"method": "r²SCAN", "program": "dft", "energy_above_hull_meV_per_atom": 0, "magnetic_order": "none"}, "notes_on_the_results": {"notes": ["The conductivity would be 17% higher without four-phonon scattering, and unchanged in the relaxation-time approximation.", "Our own correction for the longest sound waves, which phono3py's mesh samples poorly, gives 7% of the conductivity.", "By the fitted force constants, the lowest optical mode at Γ is 49 cm⁻¹, moving the atoms mostly perpendicular to c, with 100% of its kinetic energy on O; and the lowest mode of the waves that double the cell, at M, is 45 cm⁻¹, moving the atoms mostly perpendicular to c, with 94% of its kinetic energy on Pb. A mode can be low because its atoms are heavy, so these shares needn't show which atom is held most loosely. But a separate calculation by frozen waves gave 35 cm⁻¹ for the lowest optical mode at Γ. So at least one of the two calculations is off there, and the conductivity may be too.", "A separate calculation of its harmonic spectrum, by frozen waves, found no imaginary mode at its own wavevectors.", "The remaining notes are on the crystal's structure and ground state.", "The crystal's relaxation began in space group Pnnm with 6 atoms in the primitive cell, and ended within 0.03 Å of the higher symmetry of space group P4_2/mnm.", "The ground state's bands, in r²SCAN, touch or overlap only slightly, and that functional can close a real gap."]}, "run_times": {"this_property": ["Drawing of randomly displaced supercells: 1 s on 4 vCPUs (AMD EPYC).", "r²SCAN single point, 92 runs: from 7 s (18 atoms, 80 k-points) to 21 s (30 atoms, 64 k-points) on 16 vCPUs (AMD EPYC), summing to 20 min.", "r²SCAN single point, 20 runs (18 atoms): from 19 s (60 k-points) to 24 s (4×4×4 k-mesh) on 4 vCPUs (AMD EPYC), summing to 6.9 min.", "phono3py and FourPhonon, phonon Boltzmann transport with three-phonon scattering and randomly sampled four-phonon processes, after a fit of force constants to given forces (6 atoms, 2,057 three-phonon q-points): 4.0 min on 16 vCPUs (AMD EPYC).", "Together these used 6.9 vCPU-hours."]}}